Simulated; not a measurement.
{"formula": "ZrO2", "space_group": "P4_2/nmc", "property": "point defect", "of": {"defect": "Ti on Zr's site"}, "method": {"name": "HSE06 supercell at one k-point, with the atoms relaxed from where r²SCAN left them after a search in PBEsol, and corrected for its size", "program": "VASP 6.6.1, with our DFT code for the band gap and the permittivities, and pydefect 0.10.1 for the correction", "known_error": "This sort of defect wasn't checked systematically, but donors' levels deeper than 0.1 eV were 0.3 eV from measured ones on average, and anion vacancies' 0.5 eV; those tests had no relaxation in the hybrid. This method failed a later check on 3d metals on a host atom's site, though it would have passed without the cases in Ge. It missed 10 of 29 measured levels, and we allowed at most a fifth. With each missed one put at a band edge, it was off by 22% of the gap on average, and a guess of mid-gap by 22%. That leaves out 16 more, which it hadn't settled or hadn't been run for. Of the 14 in hosts other than Ge it missed 1, and was off by 9%, against that guess's 22%."}, "notes": ["Charges from +2 to −4 were calculated, in a supercell of 60 atoms whose images lie 9.6 Å apart. There, at one mean-value k-point, away from Γ, VASP relaxed 29 defect structures with PBEsol, and then, with r²SCAN, the best at each charge that the defect held. A relaxation stops, often at its first step in the second functional, once it is predicted to gain under 4 meV more in the first or 8 meV in the second, and that gain is counted. One that runs out of steps may have up to 50 meV left. The size correction (after Kumagai and Oba) uses a static permittivity of 18 to 75 by axis.", "An electron that might trap itself beside it wasn't sought. This Ti has no valence electron left to give once the defect's charge is 0, so at +2 the further holes are on the host's atoms, some of which may have formed a new bond. Only the nearest neighbours are listed, so longer bonds may be left out.", "The remaining notes are on the crystal's structure and ground state.", "The gap in r²SCAN is typically 20 to 30% too narrow, by our tests."], "caution": "Some of these results are doubtful; see the notes after them.", "structure": {"origin_choice": 2, "cell": {"a": 3.601, "c": 5.228}, "sites": [["Zr", "2a", 0.75, 0.25, 0.75], ["O", "4d", 0.25, 0.25, 0.0532]], "relaxed_in": "r²SCAN", "starting_structure": "a calculated one from the Materials Project"}, "values": {"stable_charges": null, "transition_levels": null}, "ground_state": {"method": "r²SCAN", "program": "our DFT code", "energy_above_hull_meV_per_atom": 27, "magnetic_order": "none"}, "notes_on_the_results": {"notes": ["The defect's levels aren't settled, since at a charge of −4 the whole cell rearranged. Started from the same rearrangement, the perfect supercell gains nothing that matters in PBEsol, so the rearrangement is the defect's own, and reaches too far for this cell. The study goes on without counting those runs of the defect, so none of the numbers below is settled.", "VASP then relaxed the perfect cell and nine of the defect's structures in HSE06, on the same lattice. The perfect cell's atoms hardly moved. The valence-band top is the perfect cell's highest level, moved by r²SCAN's step from its k-point to the true top. The gap of 5.72 eV is HSE06's by our DFT code on r²SCAN's structure, plus the 0.01 eV by which relaxing widened it at the cell's k-point.", "As the Fermi level rises through the gap, the defect's charge goes from +2 to 0, then −1, then −3. (+2/0) lies 1.46 eV above the valence-band top and 4.25 eV below the conduction-band bottom. It takes more than one electron at once (negative U), and there the charge +1 lies 0.76 eV higher. (0/−1) lies 3.91 eV above the valence-band top and 1.81 eV below the conduction-band bottom. (−1/−3) lies 5.29 eV above the valence-band top and 0.43 eV below the conduction-band bottom. It takes more than one electron at once (negative U), and there the charge −2 lies 0.79 eV higher.", "Counting from the valence-band top, the study from r²SCAN's energies, in HSE06's gap of 5.71 eV on r²SCAN's structure, has (+2/0) at 1.37 eV; (0/−1) at 4.35 eV; (−1/−3) at 5.18 eV.", "At a charge of 0, it has 8 O at 1.88 to 2.60 Å, where Zr had 8 O at 2.07 to 2.40 Å. At a charge of −1, with one unpaired electron and 97% of the atoms' spin on one Ti, it has 8 O at 2.02 to 2.52 Å, where Zr had 8 O at 2.07 to 2.40 Å. At a charge of +2, it has 7 O at 1.84 to 2.49 Å, where Zr had 8 O at 2.07 to 2.40 Å, and lies 0.4 Å off the site, and one O atom has moved 1.2 Å off its site. At a charge of −3, with one unpaired electron and 77% of the atoms' spin on one Ti, it has 7 O at 2.14 to 2.52 Å, where Zr had 8 O at 2.07 to 2.40 Å, and lies 0.3 Å off the site.", "The defect's own relaxation in HSE06 gained 0.04 eV at +2, 0.03 eV at +1, 0.01 eV at 0, 0.02 eV at −1, 0.33 eV at −2 and 0.06 eV at −3.", "At a charge of −1 the defect can capture a hole from the valence-band top, which frees 3.91 eV. Its luminescence isn't settled, since its levels aren't, so these numbers are only for information. The atoms then move, by 2.3 amu^½ Å in mass-weighted distance, and give 1.28 eV to phonons, so the emission peaks at 2.63 eV. Of that relaxation, 0.40 eV is the correction for the cell's size, mostly for the ions' polarisation beyond it. The motion and its forces are only those within the cell. By the forces that set off that motion, the phonons' mean energy is 66 meV, and so the Huang–Rhys factor is 19. That makes the band 0.69 eV wide at half its height in the cold, and 0.74 eV at 300 K. The two states' parabolas cross 1.3 eV up, which is the classical barrier to capture without light. Any error in HSE06's gap passes into these energies.", "At a charge of −3 and −4 at least one starting structure didn't settle, or rearranged the whole cell, and is left out. Where Ti has a partly filled d or f shell, its levels are less sure, since its starting structures and spins are r²SCAN's, and a hybrid too can misplace such a shell.", "These further numbers aren't settled. A state at a charge of −4 isn't counted, since the whole cell rearranged before the hybrid's own relaxation. A state at a charge of −4 isn't counted, since in the hybrid even the atoms far from the defect moved a long way. If they are counted, then by HSE06's own states, at +2, +1, 0, −1, −2, −3 and −4, the uncounted state at a charge of −4 misses being stable by 0.31 eV, and the uncounted state at a charge of −4 misses being stable by 0.45 eV.", "The remaining notes are on the crystal's structure and ground state.", "The crystal lies 27 meV per atom above another structure of this formula, a measured one (COD 2300296) in space group P2_1/c."]}, "run_times": {"this_property": ["Our DFT code, r²SCAN single point (6 atoms, 150 k-points): 6 s on 4 vCPUs (Intel Xeon).", "Our DFT code, HSE06 single point with band energies (6 atoms, 72 k-points, bands at 4 k-points): 11 s on 16 vCPUs (AMD EPYC).", "Our DFT code, r²SCAN single point with band energies (6 atoms, 256 k-points, bands at 4 k-points): 9 s on 4 vCPUs (Intel Xeon).", "Our DFT code, r²SCAN DFPT Γ-point phonons, permittivity and Born charges with their ground state (6 atoms, 150 k-points, further k-points of its own for the field's response): 19 s on 4 vCPUs (AMD EPYC).", "pydefect, finite-size charge corrections, 48 runs: 2 to 4 s each on 4 vCPUs, summing to 1.7 min.", "Its runs, timed or not, include those on the perfect crystal, and the semilocal search for the defect's structures."]}}